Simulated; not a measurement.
{"material": "amorphous SiO₂/largely crystalline HfO₂ with an oxide layer of 75% Lu and 25% La", "family": "dipole layers between amorphous silica and largely crystalline hafnia", "design": {"dopant": "La", "codopant": "Lu", "share": 75}, "added_cations_1e14_per_cm2": {"La": 1.81, "Lu": 5.44}, "method": "Learned potentials made this structure. NEP89 quenched the two films, and PET-MAD relaxed them, and then, with every mass set to 25 u, melted the middle of the stack at 5000 K, held it at 3200 K for 4.5 ps, cooled it to 1400 K in 9 ps and then to 100 K, and relaxed it. r²SCAN at 500 eV (PAW, Γ point, dipole correction) then relaxed it for up to 12 steps, towards 0.12 eV/Å. Atoms tagged 0 stayed where the potentials put them, and those tagged 2 moved as one body. The undoped stacks' and crystalline oxides' values were calculated beforehand in the DFT code, with the same PAW files. A threshold shift is the vacuum step of a blank, which is the same stack with a layer of HfO₂, less this stack's.", "check_against_measurements": "This method missed its check: for six elements, differences between mean shifts were 0.32 V off, where 0.25 was allowed and predicting no change gives 0.44. That supports a large change's direction, and not its size. The other quantities are unchecked. No measured shift was compared for Lu.", "limits": "There is no silicon channel, gate metal or fixed charge, and the layer was put at the interface by hand. The potentials have no explicit long-range electrostatics. PET-MAD's energies favour large dipoles more than r²SCAN's do, so it probably exaggerates differences between layers. The slab's free faces can set its gap. The melt's height is fixed by an assumed volume for each oxide, which the added thickness mostly repeats.", "note": "This is one small glass. Its step scatters from glass to glass by 0.6 to 1.2 V, depending on the layer, so only the mean of many is a prediction. A state's shares are as the DFT code divides it among the atoms, and another division would give other shares.", "zero_of_the_shifts": "The blank only adds HfO₂ to HfO₂, which should shift nothing, yet its vacuum step lies 0.26 ± 0.05 V from that of the stack with no layer, for an unknown cause. So the zero of these shifts is unsure by about that much, and those from the blank were mostly more negative than the measured ones.", "threshold_shift_of_all_cells_V": {"mean": -0.294, "standard_error": 0.073, "cells": 128, "mean_from_the_stack_with_no_layer": -0.029}, "r2SCAN": {"vacuum_step_hafnia_less_silica_eV": -1.895, "slab_gap_eV": 4.154, "highest_filled_state_shares": {"Si": 0.01, "O": 0.92, "Hf": 0.03, "Lu": 0.04, "La": 0.01}, "lowest_empty_state_shares": {"Si": 0.0, "O": 0.39, "Hf": 0.61, "Lu": 0.0, "La": 0.0}, "threshold_shift_V": 0.268, "largest_force_left_eV_per_angstrom": 0.712, "dopants": {"La": {"effective_coordination_number": 6.43, "oxygen_bond_angstrom": 2.511, "share_of_its_oxygens_on_Si": 0.6, "share_of_its_oxygens_on_Hf": 0.4}, "Lu": {"effective_coordination_number": 5.13, "oxygen_bond_angstrom": 2.187, "share_of_its_oxygens_on_Si": 0.5, "share_of_its_oxygens_on_Hf": 0.46}}, "Si_O_Si_bridges": 41, "oxygens_on_one_Si": 14, "O_O_bonds": 0}, "structure_from_the_learned_potentials": {"cell_angstrom": [10.5, 10.5, 29.0], "elements": "Si Si O O Si O O Si O Si Si Si O O O O Si Si O O O O Si O O O O O Si O Si O O O O O Si O Si O Si O O O O O O O O O Si O Si Si Si Si O Si O O O O O Si Si O O O O O O Si O O O O O O Hf O O O O O Hf O O Hf O Hf O O Hf O O O Hf Hf O Hf Hf O O Hf O O O O Hf Hf O Hf Hf Hf O O O O Hf O O O O O O O Hf O Hf Hf O O Hf O O O O Hf Hf Hf O Hf O O Lu Lu Lu O La Lu Lu Lu O La O O O O O O O O O O", "tags": "10011110111001011101001010100101101010011100011111101000111000010011101011221221211222222111112112122221121222212121111222111111212221212121112211111111111111111111", "positions_angstrom": [[1.3, 6.356, 14.993], [10.06, 7.42, 6.209], [2.42, 7.739, 7.347], [3.423, 7.972, 9.638], [8.518, 8.616, 12.945], [0.728, 3.504, 9.397], [6.51, 4.49, 10.474], [6.4, 3.985, 6.755], [5.46, 9.37, 10.184], [3.259, 8.171, 13.625], [8.829, 1.655, 14.646], [7.18, 6.887, 5.902], [9.618, 8.591, 7.26], [3.776, 8.58, 12.128], [2.889, 2.609, 8.271], [0.665, 9.81, 9.932], [10.165, 3.576, 10.631], [7.771, 4.58, 9.494], [6.654, 5.325, 5.812], [8.73, 3.378, 9.926], [2.307, 5.9, 5.551], [6.117, 7.909, 5.172], [5.099, 5.024, 11.017], [0.992, 3.598, 6.745], [4.061, 4.278, 9.951], [8.722, 7.001, 5.343], [0.067, 7.445, 10.786], [6.251, 1.048, 8.319], [8.091, 9.01, 7.625], [4.713, 4.305, 12.394], [3.432, 8.661, 8.197], [2.422, 1.098, 10.559], [2.344, 2.301, 13.328], [0.709, 1.144, 8.192], [8.07, 0.978, 15.93], [4.889, 4.062, 7.324], [9.377, 6.396, 11.11], [2.571, 5.163, 8.025], [4.986, 8.916, 5.797], [4.068, 3.183, 15.423], [1.734, 0.33, 9.256], [9.219, 9.492, 11.74], [0.806, 8.001, 5.304], [0.138, 6.085, 6.969], [6.625, 2.439, 6.174], [7.918, 1.375, 13.32], [6.934, 0.808, 10.926], [8.455, 7.085, 12.298], [10.333, 2.487, 11.752], [8.465, 6.034, 9.798], [4.535, 8.142, 10.784], [2.778, 10.134, 8.19], [0.209, 8.98, 11.237], [1.266, 2.675, 8.08], [3.678, 4.028, 8.391], [6.469, 0.862, 6.694], [5.165, 6.656, 10.989], [6.798, 0.541, 12.536], [10.317, 7.937, 19.841], [7.447, 4.266, 7.954], [7.717, 10.283, 6.638], [4.834, 8.659, 7.403], [3.55, 8.438, 5.11], [6.564, 10.46, 9.597], [1.484, 5.181, 6.8], [7.299, 7.582, 7.388], [10.155, 5.013, 11.438], [7.81, 9.538, 9.117], [6.996, 9.407, 13.046], [5.354, 0.035, 5.769], [3.267, 9.506, 14.567], [2.321, 7.546, 5.732], [5.303, 4.17, 19.94], [0.472, 2.692, 18.988], [3.751, 4.291, 23.839], [6.196, 7.786, 23.887], [5.158, 0.606, 19.405], [6.516, 6.034, 22.074], [7.633, 0.786, 22.354], [6.936, 4.524, 16.349], [3.795, 6.03, 21.878], [0.055, 9.745, 17.883], [2.722, 7.671, 20.228], [9.05, 9.533, 21.878], [7.633, 4.285, 22.36], [9.004, 7.786, 23.835], [3.75, 0.786, 23.83], [2.384, 7.783, 22.356], [6.191, 0.781, 23.879], [4.245, 2.433, 19.784], [5.142, 7.965, 19.433], [2.661, 9.576, 18.302], [9.135, 9.568, 19.634], [8.167, 4.297, 20.114], [8.997, 0.788, 23.831], [7.813, 7.774, 20.162], [3.949, 9.539, 19.8], [10.298, 6.033, 23.463], [2.707, 4.309, 20.196], [2.384, 4.285, 22.361], [5.049, 9.532, 23.458], [6.515, 2.536, 22.072], [1.27, 9.534, 22.076], [1.591, 4.252, 18.3], [2.963, 2.533, 18.222], [6.195, 4.281, 23.89], [10.383, 0.601, 20.009], [9.043, 2.539, 21.878], [5.047, 6.032, 23.466], [2.381, 0.786, 22.359], [3.794, 2.542, 21.88], [9.191, 6.224, 19.825], [7.636, 7.783, 22.36], [6.926, 0.919, 17.604], [1.265, 6.033, 22.069], [2.67, 0.835, 20.238], [6.134, 7.924, 16.336], [2.877, 5.902, 18.07], [9.201, 2.346, 19.836], [9.002, 4.291, 23.836], [3.797, 9.531, 21.874], [1.264, 2.534, 22.069], [7.605, 9.565, 18.18], [8.163, 6.105, 18.055], [5.502, 5.868, 18.14], [0.319, 5.635, 18.898], [1.362, 0.748, 18.539], [4.516, 7.324, 14.24], [10.296, 9.533, 23.465], [4.059, 5.968, 19.7], [0.946, 7.782, 23.886], [0.94, 0.786, 23.888], [5.046, 2.534, 23.465], [10.442, 5.574, 14.572], [0.944, 4.282, 23.886], [5.366, 0.349, 16.376], [3.753, 7.784, 23.828], [6.688, 7.636, 18.171], [10.295, 2.534, 23.463], [6.739, 4.213, 18.349], [7.881, 0.806, 20.189], [3.851, 1.712, 16.539], [6.52, 9.532, 22.066], [9.043, 6.036, 21.878], [5.487, 9.267, 14.893], [1.403, 7.708, 18.428], [3.966, 2.335, 12.114], [1.909, 1.026, 16.487], [4.761, 5.411, 15.657], [0.972, 3.453, 14.669], [9.061, 4.888, 16.09], [1.045, 1.019, 12.352], [0.478, 3.974, 16.666], [0.709, 9.584, 15.339], [5.513, 2.564, 17.886], [2.397, 5.178, 15.114], [9.233, 8.694, 14.357], [1.847, 7.384, 13.827], [10.365, 1.102, 14.34], [1.048, 7.328, 16.289], [9.152, 3.23, 14.819], [5.297, 0.905, 12.984], [1.128, 9.411, 12.484], [8.105, 2.567, 18.144]]}, "structure_after_r2SCAN": {"cell_angstrom": [10.5, 10.5, 29.0], "elements": "Si Si O O Si O O Si O Si Si Si O O O O Si Si O O O O Si O O O O O Si O Si O O O O O Si O Si O Si O O O O O O O O O Si O Si Si Si Si O Si O O O O O Si Si O O O O O O Si O O O O O O Hf O O O O O Hf O O Hf O Hf O O Hf O O O Hf Hf O Hf Hf O O Hf O O O O Hf Hf O Hf Hf Hf O O O O Hf O O O O O O O Hf O Hf Hf O O Hf O O O O Hf Hf Hf O Hf O O Lu Lu Lu O La Lu Lu Lu O La O O O O O O O O O O", "tags": "10011110111001011101001010100101101010011100011111101000111000010011101011221221211222222111112112122221121222212121111222111111212221212121112211111111111111111111", "positions_angstrom": [[1.559, 6.044, 14.659], [10.06, 7.42, 6.209], [2.42, 7.739, 7.347], [3.434, 7.934, 9.616], [8.623, 8.46, 12.844], [0.755, 3.472, 9.414], [6.6, 4.391, 10.506], [6.4, 3.985, 6.755], [5.496, 9.338, 10.045], [3.433, 8.011, 13.45], [8.934, 1.457, 14.469], [7.18, 6.887, 5.902], [9.618, 8.591, 7.26], [3.961, 8.6, 12.037], [2.889, 2.609, 8.271], [0.661, 9.757, 9.882], [10.262, 3.53, 10.694], [7.835, 4.479, 9.493], [6.654, 5.325, 5.812], [8.819, 3.305, 9.994], [2.307, 5.9, 5.551], [6.117, 7.909, 5.172], [5.201, 5.041, 10.964], [0.992, 3.598, 6.745], [4.138, 4.354, 9.915], [8.722, 7.001, 5.343], [0.135, 7.346, 10.666], [6.251, 1.048, 8.319], [8.091, 9.01, 7.625], [4.874, 4.504, 12.455], [3.432, 8.661, 8.197], [2.407, 1.05, 10.42], [2.466, 1.999, 13.336], [0.709, 1.144, 8.192], [8.149, 0.705, 15.664], [4.889, 4.062, 7.324], [9.45, 6.309, 11.008], [2.571, 5.163, 8.025], [4.986, 8.916, 5.797], [4.662, 2.784, 14.843], [1.706, 0.294, 9.193], [9.337, 9.381, 11.697], [0.806, 8.001, 5.304], [0.138, 6.085, 6.969], [6.625, 2.439, 6.174], [8.091, 1.235, 13.095], [6.879, 0.774, 10.903], [8.498, 6.965, 12.175], [10.604, 2.556, 11.894], [8.553, 5.927, 9.711], [4.631, 8.109, 10.668], [2.778, 10.134, 8.19], [0.299, 8.854, 11.157], [1.266, 2.675, 8.08], [3.678, 4.028, 8.391], [6.469, 0.862, 6.694], [5.333, 6.664, 10.852], [6.908, 0.373, 12.473], [10.684, 7.642, 19.433], [7.447, 4.266, 7.954], [7.717, 10.283, 6.638], [4.834, 8.659, 7.403], [3.55, 8.438, 5.11], [6.578, 10.454, 9.546], [1.484, 5.181, 6.8], [7.299, 7.582, 7.388], [10.225, 4.972, 11.428], [7.863, 9.565, 9.113], [7.122, 9.248, 12.902], [5.354, 0.035, 5.769], [3.397, 9.256, 14.499], [2.321, 7.546, 5.732], [5.685, 3.887, 19.581], [0.836, 2.399, 18.544], [4.156, 3.987, 23.419], [6.601, 7.481, 23.467], [5.545, 0.353, 19.071], [6.921, 5.729, 21.655], [8.038, 0.481, 21.935], [7.145, 4.324, 15.978], [4.2, 5.726, 21.459], [0.379, 9.46, 17.52], [3.12, 7.368, 19.823], [9.454, 9.229, 21.458], [8.038, 3.98, 21.941], [9.408, 7.481, 23.416], [4.155, 0.482, 23.41], [2.789, 7.478, 21.937], [6.596, 0.476, 23.46], [4.565, 2.218, 19.363], [5.521, 7.731, 19.022], [2.996, 9.274, 17.924], [9.518, 9.263, 19.212], [8.536, 4.012, 19.725], [9.402, 0.483, 23.411], [8.191, 7.458, 19.763], [4.326, 9.272, 19.381], [10.702, 5.729, 23.044], [3.098, 3.985, 19.757], [2.789, 3.98, 21.941], [5.454, 9.227, 23.038], [6.92, 2.231, 21.653], [1.674, 9.23, 21.657], [1.901, 3.985, 17.799], [3.314, 2.325, 17.742], [6.6, 3.976, 23.47], [10.726, 0.327, 19.629], [9.448, 2.234, 21.459], [5.452, 5.728, 23.046], [2.786, 0.481, 21.939], [4.199, 2.237, 21.46], [9.572, 5.911, 19.425], [8.041, 7.479, 21.94], [7.142, 0.617, 17.487], [1.67, 5.728, 21.65], [3.044, 0.575, 19.813], [6.476, 7.569, 15.958], [3.243, 5.612, 17.635], [9.574, 2.079, 19.413], [9.406, 3.987, 23.416], [4.202, 9.227, 21.454], [1.669, 2.23, 21.649], [7.963, 9.235, 17.802], [8.558, 5.818, 17.643], [5.872, 5.604, 17.828], [0.774, 5.314, 18.69], [1.698, 0.462, 18.175], [4.714, 7.161, 13.997], [10.701, 9.228, 23.046], [4.413, 5.68, 19.294], [1.351, 7.477, 23.466], [1.345, 0.481, 23.468], [5.451, 2.229, 23.046], [10.664, 5.376, 14.163], [1.349, 3.977, 23.467], [5.52, -0.028, 16.302], [4.158, 7.48, 23.409], [7.062, 7.341, 17.788], [10.7, 2.23, 23.044], [7.063, 3.915, 17.963], [8.236, 0.522, 19.731], [4.117, 1.409, 16.117], [6.925, 9.228, 21.647], [9.448, 5.731, 21.458], [5.688, 9.04, 14.709], [1.78, 7.401, 18.048], [4.345, 2.45, 12.754], [2.186, 0.768, 16.168], [5.059, 5.205, 15.25], [0.899, 3.235, 14.2], [9.247, 4.823, 15.706], [1.23, 0.874, 12.142], [0.612, 3.842, 16.314], [0.876, 9.354, 15.078], [5.809, 2.32, 17.522], [2.613, 4.812, 14.801], [9.32, 8.456, 14.262], [2.101, 7.099, 13.52], [10.468, 0.915, 14.211], [1.275, 6.989, 15.965], [9.201, 3.046, 14.59], [5.489, 0.674, 13.147], [1.252, 9.231, 12.399], [8.407, 2.278, 17.782]]}, "run_times": ["melt and quench of 2 cells with the learned potential PET-MAD, 64 runs (164 atoms): 2,063 to 4,478 s each on 4 vCPUs (AMD EPYC, Intel Xeon).", "r²SCAN relaxation, 128 runs (164 atoms): 134 to 1,118 s each on 16 vCPUs (AMD EPYC, Intel Xeon).", "HSE06 single point, 4 runs (164 atoms): 460 to 933 s each on 16 vCPUs (AMD EPYC, Intel Xeon)."]}